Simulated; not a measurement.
{"formula": "PuZrN2Te", "space_group": "P2_1/m", "property": "band gap", "method": {"name": "HSE06, without phonons or spin–orbit coupling", "program": "dft", "known_error": "We have no test on such magnets, and in our tests on four magnetic dioxides of actinides HSE06 missed the measured gap by 0.3 eV on average."}, "notes": ["The least direct gap is taken within one spin.", "HSE06's band edges were sought on its k-mesh, at points where the ground state's bands lie at or near their edges, and where its own levels pointed to a narrower gap. So a place that symmetry doesn't fix is usually taken from those bands, and is only rough.", "HSE06 with spin–orbit coupling isn't set up here for magnets.", "Spin–orbit coupling, which is left out, splits a partly filled f shell, and may change this gap markedly.", "Coordinates of k are in the reciprocal axes of the conventional cell.", "The remaining notes are on the crystal's structure and ground state.", "A partly filled 5f shell has several states in r²SCAN, and a calculation can end in one that is up to 0.1 eV per atom above the lowest, with another gap and another ranking of the magnetic orders. In our tests, r²SCAN's volumes for metals with moments on plutonium ran from 6% too small to 10% too large.", "The ground state's moments on plutonium are the spins alone, without the orbital moments that spin–orbit coupling brings. The real moments on plutonium, and their order, may be quite different, and in many such metals they vanish.", "DFT can miss strong correlation in the 5f bands of plutonium, so the real states at the Fermi level may be quite different.", "r²SCAN can give a metal moments that are too large, or that the real one lacks, and can choose the wrong order."], "caution": "The crystal's structure or ground state is in some doubt; see the notes after the results.", "structure": {"cell": {"a": 6.728, "b": 4.02, "c": 7.614, "beta": 108.07}, "sites": [["Pu", "2e", 0.1747, 0.25, 0.425], ["Zr", "2e", 0.1388, 0.25, 0.9104], ["N", "2e", 0.9755, 0.25, 0.6203], ["N", "2e", 0.9918, 0.25, 0.118], ["Te", "2e", 0.5448, 0.25, 0.2364]], "relaxed_in": "r²SCAN", "starting_structure": "a calculated one from the Alexandria database"}, "values": {"band_gap_eV": 0.33, "gap_type": "indirect, but nearly direct", "valence_top_at": "near k = (0.32, 0, −0.34)", "conduction_bottom_at": "zone-boundary point k = (0.5, 0, −0.5)", "least_direct_gap_eV": 0.34, "least_direct_gap_at": "zone-boundary point k = (0.5, 0, −0.5)", "band_gap_with_spin_orbit_eV": null}, "ground_state": {"method": "r²SCAN", "program": "dft", "energy_above_hull_meV_per_atom": 14, "band_gap_eV": 0.0, "band_gap_with_spin_orbit_eV": 0.0, "magnetic_order": "ferromagnetic"}, "notes_on_the_results": {"notes": ["At their nearest, the two edges' k-points lie 0.19 Å⁻¹ apart.", "Both edges belong to the majority spin.", "The remaining notes are on the crystal's structure and ground state.", "The ground state's bands, in r²SCAN, touch or overlap only slightly, and that functional can close a real gap.", "Spin–orbit coupling takes the ground state's density of states at the Fermi level from 0.10 to 0.14 per eV per atom."]}, "run_times": {"this_property": ["HSE06 single point with band energies, 4 runs (10 atoms, 80 k-points, spin-polarised): from 23 min (bands at 5 k-points) to 36 min (bands at 11 k-points) on 16 vCPUs (Intel Xeon), summing to 2.0 h.", "PBEsol+U single point, 2 runs (10 atoms, 12 k-points, spin-polarised): 11 to 35 s each on 4 vCPUs (Intel Xeon).", "PBEsol+U search for the lowest filling of the orbitals (10 atoms, 12 k-points, spin-polarised, light settings): 35 s on 4 vCPUs (Intel Xeon).", "HSE06 single point (10 atoms, 80 k-points, spin-polarised): 18 min on 16 vCPUs (Intel Xeon).", "Together these used 37 vCPU-hours."]}}